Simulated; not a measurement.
{"material": "amorphous Nb₇₀Si₃₀", "nominal_atomic_percent": {"Nb": 70, "Si": 30}, "how_its_cells_were_made": "The learned potential PET-MAD-S 1.6 cooled 6 melts of about 100 atoms (starting temperature 2500 to 2700 K) at 28 to 30 K/ps, with its pressure corrected to DFT's, to 45% of their starting temperature, and then to 300 K in a few ps. VASP, in r²SCAN at one k-point, without spin, then relaxed each glass's atoms and volume at 0 K. So fast a quench leaves more disorder than a real glass has, and the composition may really crystallise or unmix.", "cell": "Number 4 of 6. One cell's values scatter about the glass's.", "atoms_in_the_cell": {"Nb": 70, "Si": 30}, "structure": {"method": "A learned potential's quench, relaxed in r²SCAN by VASP.", "cubic_cell_side_angstrom": 11.9, "positions_angstrom": {"Nb": [[6.31, 9.61, 6.42], [10.36, 3.91, 0.02], [7.17, 2.02, 2.93], [6.51, 9.03, 0.48], [5.81, 3.33, 10.69], [7.8, 9.31, 3.6], [1.79, 2.05, 4.99], [6.32, 9.55, 9.51], [2.08, 5.35, 1.61], [11.56, 6.27, 0.28], [1.32, 4.83, 4.36], [6.7, 6.51, 2.18], [8.83, 9.97, 8.48], [10.88, 8.17, 10.19], [10.45, 8.84, 4.62], [4.28, 5.54, 3.92], [6.6, 0.26, 10.36], [5.1, 2.4, 7.86], [11.31, 9.35, 7.32], [9.55, 0.95, 6.96], [3.12, 2.39, 0.14], [8.82, 7.01, 0.48], [3.23, 9.99, 2.4], [10.04, 6.81, 7.68], [10.72, 2.64, 9.34], [4.21, 7.68, 8.4], [4.18, 10.91, 8.52], [4.82, 2.65, 4.68], [5.31, 4.03, 1.58], [7.83, 2.71, 8.47], [8.56, 5.22, 9.83], [0.6, 4.4, 7.21], [4.25, 0.31, 5.91], [4.41, 11.17, 0.05], [1.06, 6.86, 8.56], [10.61, 0.62, 0.25], [7.94, 2.9, 5.49], [10.19, 5.35, 4.97], [11.7, 11.75, 9.42], [7.82, 11.71, 1.38], [8.25, 2.22, 11.55], [3.76, 9.58, 5.59], [10.05, 9.05, 1.56], [9.52, 11.8, 3.52], [2.74, 6.56, 6.2], [3.95, 0.91, 2.73], [8.7, 4.49, 2.57], [1.76, 11.48, 7.1], [1.24, 9.09, 4.95], [6.72, 0.02, 4.65], [7.47, 6.62, 5.0], [5.59, 4.77, 6.39], [11.52, 11.61, 5.35], [3.48, 4.81, 8.88], [8.94, 10.31, 11.19], [5.19, 8.3, 3.62], [2.46, 6.93, 10.84], [6.94, 0.15, 7.56], [1.68, 9.51, 9.91], [1.49, 11.79, 0.78], [0.07, 10.32, 2.61], [0.83, 2.76, 1.65], [1.35, 4.31, 10.55], [2.18, 2.14, 8.58], [4.13, 7.22, 1.18], [7.02, 7.22, 7.96], [11.87, 7.1, 3.05], [5.85, 6.55, 10.89], [10.87, 2.68, 4.61], [1.32, 8.41, 0.91]], "Si": [[0.13, 6.86, 5.97], [0.15, 0.87, 3.07], [6.14, 4.89, 8.8], [4.32, 1.28, 9.97], [8.62, 8.47, 6.37], [5.72, 1.48, 0.73], [9.1, 0.57, 9.56], [9.7, 2.12, 2.08], [4.24, 8.79, 10.82], [11.31, 4.62, 2.57], [2.11, 11.47, 4.3], [3.82, 4.89, 11.55], [11.62, 10.17, 11.65], [0.09, 1.74, 7.09], [6.56, 4.4, 3.89], [2.34, 0.07, 10.22], [11.1, 5.33, 9.61], [5.18, 7.31, 6.01], [5.71, 10.66, 2.49], [7.53, 4.76, 0.25], [3.05, 3.33, 2.87], [8.22, 7.93, 10.12], [3.09, 3.87, 6.4], [9.18, 7.06, 3.1], [8.14, 5.05, 7.08], [2.57, 7.42, 3.32], [8.82, 10.72, 5.8], [2.13, 8.96, 7.46], [0.69, 1.88, 10.99], [10.04, 3.57, 6.99]]}}, "density": {"method": "The volume that VASP's r²SCAN gave after the learned potential's quench.", "known_error": "Against 31 measured amorphous metals it was 3% high on average, and its root-mean-square error in a change was 9%.", "g_per_cm3": 7.24}, "resistivity": {"method": "Calculated by the Kubo–Greenwood formula, in r²SCAN without spin, by our plane-wave PAW DFT code, at 500 eV on a shifted 3×3×3 mesh. The formula's delta function is broadened to a half-width of 0.1 eV at 1/e of its height. The conductivity is averaged over the axes. The structure is VASP's relaxed one, with no thermal motion, so the temperature enters only by the Fermi function. Spin–orbit coupling, localisation beyond the cell, and a real sample's impurities, voids and surfaces are left out.", "known_error": "It narrowly missed our bar on 93 measured amorphous metals with under 40% of Mn, Fe and Co. It was about 10% low on average, and the root-mean-square error of the logarithm was 26% (32% among films), against 53% for one constant. By a split made afterwards, the 71 that are based on transition metals give 21% against 28%, with 83% of clearly different pairs in the right order, where our bar is 85%. All ten that measure over 300 µΩ cm came out at 0.4 to 0.7 of that. Only one of the 93 held nitrogen, and none was a boride or phosphide of an early transition metal.", "cautions": ["Some of these results are doubtful; see the notes after them."], "at_300_k_microohm_cm": 178.0, "at_other_broadenings_microohm_cm": {"0.05 eV": 184.0, "0.2 eV": 166.0, "0.4 eV": 159.0}, "notes_on_the_results": {"cautions": ["In this cell, the program found no broadening at which the conductivity is level at 300 K.", "Among the checked alloys that were calculated at 100 to 200 µΩ cm, one constant did as well as this method (22%), so a small difference from another such alloy may not be real."]}}, "density_of_states": {"method": "Our sums over the same levels, in r²SCAN without spin, by our plane-wave PAW DFT code, each broadened by exp(−x²/s²) with s = 0.15 eV, and counting both spins.", "known_error": "It wasn't checked against measurements. A measured Sommerfeld coefficient is larger than the bare one, by the electrons' coupling to vibrations and spins.", "at_the_fermi_level_per_ev_and_atom": 0.6}, "run_times": ["r²SCAN ground state and Kubo–Greenwood sums in our DFT code (100 atoms): 171 s on 16 vCPUs (AMD EPYC)."]}